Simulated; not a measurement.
{"series": "SiI2OCH(CH3)2* → CH3CH(CH3)O* + SiI2*, on the clean faces of conductors", "what_changes": "the face", "about": "These values are gathered from the members' own records, and the series may have further members that aren't given here. A pair of members is compared in the methods that have both. The methods disagree on it if two put it in opposite orders, each by more than any stated margin, and it's otherwise too close to tell if one is within that margin. Signs are counted likewise. A percentage is null where the mean size is within the margin. Agreement between methods doesn't show that they're right.", "quantities": [{"quantity": "the reaction's energy, in eV", "methods_and_checks": ["Plane-wave PAW DFT. rev-vdW-DF2 made the structures and vibrations, from starts that learned potentials proposed, and r²SCAN+rVV10, optB88-vdW and RPBE are single points on those structures. optB88-vdW is close kin to rev-vdW-DF2, so their agreement shows little, and RPBE has no dispersion, so it binds large fragments too weakly. A star marks what is adsorbed. Each fragment is alone in its cell on a clean face, where a film that grows is crowded and rough. Energies are electronic, with no zero-point energy unless they say so. Against 9 binding energies of H, O and small molecules on Ru, Rh and Ir, derived from measurements, the mean absolute error was 0.33 eV (29% of the mean size) in rev-vdW-DF2, 0.49 (43%) in r²SCAN+rVV10, 0.33 (29%) in optB88-vdW and 0.29 (25%) in RPBE. In rev-vdW-DF2, all of them were too strong. RPBE's error is mostly that of NH₃ and two alkanes, which it binds too weakly or not at all. In rev-vdW-DF2, 7 differences between them of over 0.2 eV (0.61 on average) were 25% off, and 100% had the right sign. So rev-vdW-DF2 missed our pass mark (0.2 eV and 25%, with differences under 50% off and 85% right in sign). Trends between faces are barely tested. No measured case had a halogen, a precursor or a large ligand, or was on Mo or a compound."], "members": [{"member": "C49-TiSi₂(021)", "rev-vdW-DF2": -0.62, "r²SCAN+rVV10": -0.53, "optB88-vdW": -0.46, "RPBE": -0.22}, {"member": "C54-TiSi₂(111)", "rev-vdW-DF2": 0.26, "r²SCAN+rVV10": 0.28, "optB88-vdW": 0.33, "RPBE": 0.24}, {"member": "C54-TiSi₂(131)", "rev-vdW-DF2": -0.11, "r²SCAN+rVV10": -0.09, "optB88-vdW": -0.13, "RPBE": -0.46}, {"member": "Ti₅Si₃(0001)", "note": "SiI2OCH(CH3)2* has no spin in r²SCAN+rVV10, which would make the slab a stronger magnet. Its energy includes rev-vdW-DF2's change with spin less the clean slab's, of -0.01 eV. SiI2OCH(CH3)2* had the program's warning on its electronic state: unconfirmed state. CH3CH(CH3)O* has no spin in r²SCAN+rVV10, which would make the slab a stronger magnet. Its energy includes rev-vdW-DF2's change with spin less the clean slab's, of -0.03 eV. CH3CH(CH3)O* had the program's warning on its electronic state: unconfirmed state. SiI2* has no spin in r²SCAN+rVV10, which would make the slab a stronger magnet. Its energy includes rev-vdW-DF2's change with spin less the clean slab's, of -0.01 eV. SiI2* had the program's warning on its electronic state: unconfirmed state.", "rev-vdW-DF2": -1.18, "r²SCAN+rVV10": -1.16, "optB88-vdW": -1.14, "RPBE": -0.9}], "agreement": {"margin": 0.05, "all methods but RPBE": {"on_each_member's_sign": {"agree": 4, "disagree": 0}, "on_each_pair's_order": {"agree": 6, "disagree": 0}}, "all methods": {"on_each_member's_sign": {"agree": 4, "disagree": 0}, "on_each_pair's_order": {"agree": 5, "disagree": 1}}, "r²SCAN+rVV10 against rev-vdW-DF2": {"on_each_member's_sign": {"agree": 4, "disagree": 0}, "on_each_pair's_order": {"agree": 6, "disagree": 0}, "mean_difference": 0.0375, "mean_absolute_difference_as_percent_of_the_mean_size": 6.9, "mean_absolute_difference_in_changes_between_members_as_percent_of_their_mean_size": 4.3}, "optB88-vdW against rev-vdW-DF2": {"on_each_member's_sign": {"agree": 4, "disagree": 0}, "on_each_pair's_order": {"agree": 6, "disagree": 0}, "mean_difference": 0.0625, "mean_absolute_difference_as_percent_of_the_mean_size": 13.4, "mean_absolute_difference_in_changes_between_members_as_percent_of_their_mean_size": 11.8}, "RPBE against rev-vdW-DF2": {"on_each_member's_sign": {"agree": 4, "disagree": 0}, "on_each_pair's_order": {"agree": 5, "disagree": 1}, "mean_difference": 0.0775, "mean_absolute_difference_as_percent_of_the_mean_size": 48.4, "mean_absolute_difference_in_changes_between_members_as_percent_of_their_mean_size": 52.8}}}, {"quantity": "the barrier, as the rise from the reactants to the highest of them, the top and the products, in eV", "methods_and_checks": ["Plane-wave PAW DFT. rev-vdW-DF2 made the structures and vibrations, from starts that learned potentials proposed, and r²SCAN+rVV10, optB88-vdW and RPBE are single points on those structures. optB88-vdW is close kin to rev-vdW-DF2, so their agreement shows little, and RPBE has no dispersion, so it binds large fragments too weakly. A star marks what is adsorbed. Each fragment is alone in its cell on a clean face, where a film that grows is crowded and rough. Energies are electronic, with no zero-point energy unless they say so. Against 15 barriers of small molecules on Ru, Rh, Ir and NiAl, derived from measurements (three are those of functionals that match molecular beams, one of them RPBE), the mean absolute error was 0.41 eV (46% of the mean size) in rev-vdW-DF2, 0.50 (55%) in r²SCAN+rVV10, 0.35 (39%) in optB88-vdW and 0.16 (18%) in RPBE. On average rev-vdW-DF2 put the 7 from the gas 0.56 eV (77%) too low, the 5 splittings on the surface 0.29 eV (31%) too low and the 3 recombinations 0.28 eV (22%) too high. In rev-vdW-DF2, 29 differences between them of over 0.2 eV (0.87 on average) were 58% off, and 86% had the right sign. So rev-vdW-DF2 missed our pass mark (0.2 eV and 25%, with differences under 50% off and 85% right in sign). RPBE met it. Trends between faces are barely tested. No measured case had a halogen, a precursor or a large ligand, or was on Mo or a silicide."], "members": [{"member": "C49-TiSi₂(021)", "rev-vdW-DF2": 0.28, "r²SCAN+rVV10": 0.41, "optB88-vdW": 0.4, "RPBE": 0.57}, {"member": "C54-TiSi₂(111)", "rev-vdW-DF2": 0.56, "r²SCAN+rVV10": 0.58, "optB88-vdW": 0.55, "RPBE": 0.4}, {"member": "C54-TiSi₂(131)", "note": "Further bonds part past its top.", "rev-vdW-DF2": 0.49, "r²SCAN+rVV10": 0.62, "optB88-vdW": 0.5, "RPBE": 0.46}, {"member": "Ti₅Si₃(0001)", "note": "SiI2OCH(CH3)2* has no spin in r²SCAN+rVV10, which would make the slab a stronger magnet. Its energy includes rev-vdW-DF2's change with spin less the clean slab's, of -0.01 eV. SiI2OCH(CH3)2* had the program's warning on its electronic state: unconfirmed state. CH3CH(CH3)O* has no spin in r²SCAN+rVV10, which would make the slab a stronger magnet. Its energy includes rev-vdW-DF2's change with spin less the clean slab's, of -0.03 eV. CH3CH(CH3)O* had the program's warning on its electronic state: unconfirmed state. SiI2* has no spin in r²SCAN+rVV10, which would make the slab a stronger magnet. Its energy includes rev-vdW-DF2's change with spin less the clean slab's, of -0.01 eV. SiI2* had the program's warning on its electronic state: unconfirmed state. On a rigid slab the saddle has no imaginary mode, so its lowest one is left out of the rates. The top has no spin in r²SCAN+rVV10, which would make the slab a stronger magnet. Its energy includes rev-vdW-DF2's change with spin less the clean slab's, of 0.00 eV.", "rev-vdW-DF2": 1.0, "r²SCAN+rVV10": 1.23, "optB88-vdW": 0.98, "RPBE": 0.91}], "agreement": {"margin": 0.05, "all methods but RPBE": {"on_each_member's_sign": {"agree": 4, "disagree": 0}, "on_each_pair's_order": {"agree": 5, "disagree": 0, "too_close_to_tell": 1}}, "all methods": {"on_each_member's_sign": {"agree": 4, "disagree": 0}, "on_each_pair's_order": {"agree": 3, "disagree": 3}}, "r²SCAN+rVV10 against rev-vdW-DF2": {"on_each_member's_sign": {"agree": 4, "disagree": 0}, "on_each_pair's_order": {"agree": 5, "disagree": 0, "too_close_to_tell": 1}, "mean_difference": 0.127, "mean_absolute_difference_as_percent_of_the_mean_size": 21.9, "mean_absolute_difference_in_changes_between_members_as_percent_of_their_mean_size": 28.3}, "optB88-vdW against rev-vdW-DF2": {"on_each_member's_sign": {"agree": 4, "disagree": 0}, "on_each_pair's_order": {"agree": 5, "disagree": 0, "too_close_to_tell": 1}, "mean_difference": 0.025, "mean_absolute_difference_as_percent_of_the_mean_size": 6.9, "mean_absolute_difference_in_changes_between_members_as_percent_of_their_mean_size": 19.7}, "RPBE against rev-vdW-DF2": {"on_each_member's_sign": {"agree": 4, "disagree": 0}, "on_each_pair's_order": {"agree": 3, "disagree": 3}, "mean_difference": 0.0025, "mean_absolute_difference_as_percent_of_the_mean_size": 24.5, "mean_absolute_difference_in_changes_between_members_as_percent_of_their_mean_size": 63.2}}}]}